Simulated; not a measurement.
{"formula": "Li2Si", "space_group": "R-3m", "property": "plasma frequency and Fermi velocity", "method": {"name": "r²SCAN", "program": "The DFT code and BoltzTraP2 26.3.1", "known_error": "In our tests on 28 metals, its plasma frequencies missed the measured ones by 13% in the median and were mostly too high, most of all in the magnets Fe and FeSn, at 1.7 and 2.6 times the measured."}, "notes": ["BoltzTraP2 interpolated the bands from 264 irreducible k-points. The sums over the Fermi surface are at 300 K, without spin–orbit coupling. The plasma frequency is Drude's, unscreened. All electrons are taken to have one mean free path λ, which isn't calculated. Correlations that make electrons heavier are left out.", "The remaining notes are on the crystal's structure and ground state.", "A real form can lie above another if it is made at high pressure or temperature. DFT can also misrank two forms, as r²SCAN puts rutile above anatase, and hcp Co above bcc."], "caution": "The crystal's structure or ground state is in some doubt; see the notes after the results.", "values": {"plasma_frequency_eV": 4.15, "rms_fermi_velocity_1e5_m_per_s": 8.06, "resistivity_times_mean_free_path_1e-16_ohm_m2": 23.1, "lowest_plasma_frequency_eV": 2.43, "highest_plasma_frequency_eV": 4.78, "resistivity_times_mean_free_path_along_best_axis_1e-16_ohm_m2": 17.5, "resistivity_times_mean_free_path_along_worst_axis_1e-16_ohm_m2": 65.8}, "structure": {"cell": {"a": 4.343, "c": 18.48}, "sites": [["Li", "6c", 0, 0, 0.1448], ["Li", "6c", 0, 0, 0.2949], ["Si", "6c", 0, 0, 0.4387]], "relaxed_in": "r²SCAN", "starting_structure": "a calculated one from the Materials Project"}, "ground_state": {"method": "r²SCAN", "program": "dft", "energy_above_hull_meV_per_atom": 37, "magnetic_order": "none"}, "notes_on_the_results": {"notes": ["The plasma frequency is 4.78 eV in the ab plane and 2.43 along c, with a root mean square of 4.15. On their own k-mesh, these sums have 0.17 states per eV and atom at the Fermi level.", "The resistivity times λ is 17.5 × 10⁻¹⁶ Ω m² in the ab plane and 65.8 along c, with a harmonic mean of 23.1.", "The remaining notes are on the crystal's structure and ground state.", "Another structure of this formula, one from OQMD in space group C2/m, lies 32 meV per atom below the crystal."]}, "run_times": {"this_property": ["r²SCAN single point with band energies, 3 runs (6 atoms, 500 k-points): from 6 s (bands at 264 k-points) to 9 s (bands at 320 k-points) on 4 vCPUs (Intel Xeon), summing to 24 s.", "BoltzTraP2, band interpolation and Boltzmann transport, 2 runs (6 atoms, 2 bands): 4 s (98 irreducible k-points) and 4 s (264 irreducible k-points) on 4 vCPUs (Intel Xeon).", "Together these used 2.1 vCPU-minutes."]}}